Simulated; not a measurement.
{"material": "TiCr₂ on α-Ga₂O₃(0001)", "family": "contacts to zinc oxide and gallium oxide", "design": {"semiconductor": "alpha-Ga2O3", "face": "(0001)", "contact": "TiCr2"}, "name": "TiCr₂ on α-Ga₂O₃(0001)", "semiconductor": "alpha-Ga2O3", "semiconductor_face": "(0001)", "contact": "TiCr2", "contact_structure": "relaxed from COD 1525361", "contact_space_group": "P6_3/mmc", "spin": "none, so any magnetic order is left out", "terminating_element": null, "segregated_element": null, "method": "Periodic cells of alternating semiconductor and contact, each with two interfaces and its own orientation of the contact, which takes the strain. The learned potential PET-MAD chose each cell's endings and arrangement. Our DFT code then relaxed all but the semiconductor's middle in r²SCAN (PAW, 480 eV). A barrier joins r²SCAN's Fermi level to the bulk's HSE06 band edges through the electrostatic potential in that middle, with spin–orbit coupling in the valence edge. It and the interface energy are means of the cell's two interfaces. The interface energy is against the bulk semiconductor and the strained contact, whose strain energy is the learned potential's, at the chemical potentials given, which are in the middle of any range that is left free, and against the pure element for any added atoms. That with no reservoir has each cell at the potentials that favour it least, of those that the two crystals allow. A relaxation has settled once its forces are under 0.12 eV/Å and the next step promises under 0.03 eV, or once they are under 0.35 eV/Å and two steps have gained under 0.03 eV.", "check_against_measurements": {"summary": "This method failed its comparison with measurements on such contacts. Against published electron barriers of 28 contacts on ZnO and β-Ga₂O₃, it was 0.57 eV off (root mean square), and 0.28 eV too low on average. The difference between two contacts was 0.75 eV off, which is worse than the 0.25 eV of predicting none, as it makes barriers vary with the metal far more than measured ones do. Compounds and interface energies are unchecked. That comparison came before the search was made to favour stoichiometric faces, and a rerun of most of its cases was still worse than predicting none. The calculated gaps of ZnO and β-Ga₂O₃ are only 2.50 and 4.19 eV, against a measured 3.35 (as quoted in Allen's thesis, University of Canterbury, 2008) and 4.88 (as quoted by Mock et al., Physical Review B 96, 245205, 2017), so hole barriers are probably too low. So these values are this method's, and aren't known to be a real contact's.", "properties": {}}, "notes": ["every interface is clean and at 0 K; the search lets the outer 3 to 4 Å of each crystal mix, which for a reactive metal can take up most or all of the contact, as that may be only 11 Å thick", "the search is short and can miss the lowest arrangement, and the barriers have no image lowering or band bending", "the k-mesh is shifted to leave out the zone's centre, so states at a band's very edge aren't sampled; a negative barrier means that the Fermi level lies in the band, and its size is rough", "VASP supplied the band edges' small steps from the k-mesh to the true extrema, and the spin–orbit shift", "in choosing the cells, any more or less O than a stoichiometric face has was priced at whichever end of the semiconductor's range of chemical potentials favours it least"], "caution": "Some of these results are doubtful; see the notes after them.", "electron_barrier_eV": 0.21, "hole_barrier_eV": 4.42, "hse06_band_gap_eV": 4.62, "interface_energy_J_per_m2": -3.67, "interface_energy_with_no_reservoir_J_per_m2": -0.56, "values_are": "means over the cells", "cells_without_a_result": 0, "barrier_standard_error_eV": 1.01, "barrier_standard_error_is": "from the difference between a cell's two interfaces", "chemical_potentials_against_the_elements_eV": {"Ga": -2.59, "O": -1.72, "Ti": -0.12, "Cr": -0.06}, "cells": [{"contact_face": "(0001)", "contact_strains_percent": [2.7, 2.7], "area_angstrom2": 43.0, "formula": "Cr34Ga39O68Ti20", "electron_barrier_eV": 0.21, "hole_barrier_eV": 4.42, "interface_energy_J_per_m2": -3.67, "rough_electron_barriers_at_the_semiconductors_upper_and_lower_faces_from_the_field_in_its_middle_eV": [-0.81, 1.22], "k_mesh": [6, 4, 1], "largest_force_eV_per_angstrom": 0.109, "relaxation_settled": true, "thickest_mixed_layer_angstrom": 0.6, "contact_atoms": 54, "contact_atoms_over_3.6_angstrom_from_the_semiconductors": 30, "structure_from_the_learned_potential": {"lattice_angstrom": [[4.984, 0.0, 0.0], [0.0, 8.633, 0.0], [2.139, -0.366, 40.913]], "species": ["Cr", "Cr", "Cr", "Cr", "Cr", "Cr", "Ti", "Ti", "Cr", "Cr", "Ti", "Ti", "O", "O", "O", "O", "O", "O", "Ga", "Ga", "Ga", "O", "O", "O", "O", "O", "O", "Ga", "Ga", "Ga", "Ga", "O", "O", "O", "O", "O", "O", "Ga", "Ga", "Ga", "Ga", "O", "O", "O", "O", "O", "O", "Ga", "Ga", "Ga", "Ga", "O", "O", "O", "O", "O", "O", "Ga", "Ga", "Ga", "Ga", "O", "O", "O", "O", "O", "O", "Ga", "Ga", "Ga", "Ga", "O", "O", "O", "O", "O", "O", "Ga", "Ga", "Ga", "Ga", "O", "O", "O", "O", "O", "O", "Ga", "Ga", "Ga", "Ga", "O", "O", "O", "O", "O", "O", "Ga", "Ga", "Ga", "Ga", "O", "O", "O", "O", "O", "O", "Ga", "Ga", "Ga", "Ga", "O", "O", "O", "O", "O", "O", "Ti", "Ti", "Cr", "Cr", "O", "O", "Ti", "Ti", "Cr", "Cr", "Cr", "Cr", "Cr", "Cr", "Ti", "Ti", "Cr", "Cr", "Ti", "Ti", "Cr", "Cr", "Cr", "Cr", "Cr", "Cr", "Ti", "Ti", "Cr", "Cr", "Ti", "Ti", "Cr", "Cr", "Cr", "Cr", "Cr", "Cr", "Ti", "Ti", "Cr", "Cr", "Ti", "Ti"], "cartesian_positions_angstrom": [[1.142, 7.897, -14.612], [4.891, 1.367, -14.604], [3.69, 7.864, -14.591], [3.629, 3.588, -14.543], [1.186, 3.572, -14.524], [2.385, 5.68, -14.526], [2.417, 1.388, -13.046], [4.85, 5.695, -12.778], [2.4, 7.134, -12.694], [4.902, 2.814, -12.669], [4.93, 8.566, -12.23], [2.366, 4.273, -12.085], [0.786, 7.026, -11.586], [3.146, 0.021, -11.532], [0.926, 1.428, -11.524], [3.242, 2.665, -11.5], [3.197, 5.864, -11.406], [0.607, 4.092, -11.338], [2.519, 1.342, -10.201], [0.066, 3.096, -9.664], [2.574, 6.921, -9.674], [4.143, 1.48, -9.162], [1.769, -0.026, -9.12], [1.767, 2.683, -9.002], [4.247, 7.15, -8.996], [1.553, 5.604, -8.98], [4.12, 4.432, -8.929], [0.024, 0.006, -8.192], [2.499, 4.293, -8.036], [4.988, 5.776, -7.771], [2.476, 1.434, -7.386], [0.721, 1.315, -6.793], [0.769, 7.329, -6.787], [0.972, 4.303, -6.75], [3.468, 0.002, -6.767], [3.258, 2.974, -6.71], [3.287, 5.625, -6.713], [0.008, 2.903, -5.872], [2.486, 7.167, -5.924], [4.985, -0.028, -5.313], [2.492, 4.345, -5.278], [1.742, 8.516, -4.522], [4.234, 1.557, -4.51], [1.521, 2.877, -4.504], [4.228, 4.182, -4.481], [1.725, 5.896, -4.489], [4.0, 7.19, -4.498], [2.492, 1.439, -3.657], [0.0, 5.755, -3.657], [0.0, 2.878, -3.064], [2.492, 7.194, -3.064], [0.757, 4.445, -2.24], [3.249, 2.75, -2.24], [0.979, 1.439, -2.24], [3.249, 0.128, -2.24], [0.757, 7.066, -2.24], [3.471, 5.755, -2.24], [2.492, 4.316, -1.417], [0.0, 0.0, -1.417], [2.492, 1.439, -0.823], [0.0, 5.755, -0.823], [4.228, 1.311, 0.0], [1.736, 3.006, 0.0], [4.005, 4.316, 0.0], [1.736, 5.627, 0.0], [4.228, 7.322, 0.0], [1.513, 8.633, 0.0], [0.0, 2.878, 0.823], [2.492, 7.194, 0.823], [2.492, 4.316, 1.417], [4.984, 8.633, 1.417], [3.249, 5.884, 2.24], [0.757, 4.188, 2.24], [3.471, 2.878, 2.24], [0.757, 1.567, 2.24], [3.249, 8.505, 2.24], [0.979, 7.194, 2.24], [0.0, 5.755, 3.064], [2.492, 1.439, 3.064], [0.0, 2.878, 3.657], [2.492, 7.194, 3.657], [1.73, 2.746, 4.528], [4.233, 4.44, 4.525], [1.52, 5.767, 4.537], [4.222, 7.062, 4.528], [1.741, 0.123, 4.525], [4.012, 1.45, 4.537], [2.494, 4.314, 5.294], [4.986, 8.631, 5.294], [0.003, 5.757, 5.894], [2.495, 1.44, 5.894], [0.963, 4.322, 6.775], [3.455, 0.005, 6.775], [0.78, 1.305, 6.786], [3.272, 5.622, 6.786], [0.739, 7.335, 6.788], [3.231, 3.018, 6.788], [2.486, 7.185, 7.52], [4.978, 2.868, 7.52], [4.972, 0.02, 8.143], [2.48, 4.336, 8.143], [1.71, 5.892, 8.962], [4.202, 1.576, 8.962], [3.986, 7.259, 9.049], [1.494, 2.943, 9.049], [4.204, 4.216, 9.112], [1.712, 8.533, 9.112], [4.922, 5.81, 9.798], [2.429, 1.494, 9.798], [4.939, 2.88, 10.349], [2.447, 7.196, 10.349], [3.338, 2.274, 11.269], [0.846, 6.59, 11.269], [0.922, 1.449, 11.297], [3.414, 5.765, 11.298], [0.668, 3.943, 11.806], [3.16, 8.259, 11.806], [4.353, 1.102, 12.535], [1.861, 5.418, 12.535], [1.849, 2.383, 12.779], [4.342, 6.699, 12.779], [0.346, 8.221, 13.161], [2.838, 3.904, 13.162], [4.671, 3.925, 13.555], [2.178, 8.241, 13.554], [0.785, 1.79, 14.912], [3.277, 6.107, 14.912], [4.545, 8.268, 14.927], [3.314, 1.694, 14.928], [0.822, 6.01, 14.928], [2.053, 3.951, 14.928], [4.534, 3.917, 16.398], [2.042, 8.233, 16.397], [2.056, 2.484, 16.826], [4.548, 6.8, 16.826], [4.552, 1.045, 17.303], [2.06, 5.361, 17.306], [4.547, 5.327, 18.754], [2.054, 1.012, 18.75], [3.324, 3.212, 18.754], [0.831, 7.526, 18.751], [0.788, 3.214, 18.752], [3.28, 7.529, 18.748], [4.55, 1.039, 20.204], [2.058, 5.353, 20.211], [2.054, 2.478, 20.655], [4.547, 6.792, 20.654], [4.548, 3.917, 21.116], [2.056, 8.231, 21.103], [0.784, 1.747, 22.557], [3.275, 6.055, 22.569], [3.325, 1.748, 22.559], [0.834, 6.056, 22.572], [4.548, 8.256, 22.552], [2.055, 3.944, 22.578], [4.547, 3.919, 24.029], [2.056, 8.227, 23.99], [2.053, 2.481, 24.475], [4.548, 6.786, 24.464], [4.548, 1.045, 24.905], [2.054, 5.346, 24.976]]}, "structure_relaxed_in_r2scan": {"lattice_angstrom": [[4.984, 0.0, 0.0], [0.0, 8.633, 0.0], [2.127, -0.361, 40.837]], "species": ["Cr", "Cr", "Cr", "Cr", "Cr", "Cr", "Ti", "Ti", "Cr", "Cr", "Ti", "Ti", "O", "O", "O", "O", "O", "O", "Ga", "Ga", "Ga", "O", "O", "O", "O", "O", "O", "Ga", "Ga", "Ga", "Ga", "O", "O", "O", "O", "O", "O", "Ga", "Ga", "Ga", "Ga", "O", "O", "O", "O", "O", "O", "Ga", "Ga", "Ga", "Ga", "O", "O", "O", "O", "O", "O", "Ga", "Ga", "Ga", "Ga", "O", "O", "O", "O", "O", "O", "Ga", "Ga", "Ga", "Ga", "O", "O", "O", "O", "O", "O", "Ga", "Ga", "Ga", "Ga", "O", "O", "O", "O", "O", "O", "Ga", "Ga", "Ga", "Ga", "O", "O", "O", "O", "O", "O", "Ga", "Ga", "Ga", "Ga", "O", "O", "O", "O", "O", "O", "Ga", "Ga", "Ga", "Ga", "O", "O", "O", "O", "O", "O", "Ti", "Ti", "Cr", "Cr", "O", "O", "Ti", "Ti", "Cr", "Cr", "Cr", "Cr", "Cr", "Cr", "Ti", "Ti", "Cr", "Cr", "Ti", "Ti", "Cr", "Cr", "Cr", "Cr", "Cr", "Cr", "Ti", "Ti", "Cr", "Cr", "Ti", "Ti", "Cr", "Cr", "Cr", "Cr", "Cr", "Cr", "Ti", "Ti", "Cr", "Cr", "Ti", "Ti"], "cartesian_positions_angstrom": [[1.164, 7.887, -14.56], [4.909, 1.357, -14.569], [3.711, 7.868, -14.548], [3.651, 3.584, -14.505], [1.2, 3.574, -14.497], [2.411, 5.691, -14.502], [2.43, 1.398, -13.012], [4.893, 5.713, -12.74], [2.41, 7.142, -12.656], [4.922, 2.838, -12.641], [4.944, 8.571, -12.187], [2.399, 4.291, -12.078], [0.828, 7.065, -11.493], [3.157, 0.03, -11.468], [0.923, 1.449, -11.458], [3.28, 2.698, -11.418], [3.21, 5.874, -11.359], [0.644, 4.106, -11.307], [2.496, 1.362, -10.201], [0.036, 3.088, -9.707], [2.552, 6.94, -9.726], [4.092, 1.49, -9.076], [1.766, 0.006, -9.055], [1.735, 2.697, -8.973], [4.202, 7.155, -8.941], [1.562, 5.646, -8.922], [4.129, 4.409, -8.88], [0.015, 0.007, -8.177], [2.485, 4.292, -8.033], [4.976, 5.778, -7.772], [2.482, 1.426, -7.44], [0.734, 1.309, -6.754], [0.755, 7.328, -6.748], [0.972, 4.31, -6.713], [3.463, 0.013, -6.714], [3.238, 2.964, -6.676], [3.287, 5.616, -6.675], [0.003, 2.896, -5.884], [2.484, 7.168, -5.931], [4.984, -0.026, -5.316], [2.489, 4.339, -5.283], [1.734, 8.51, -4.484], [4.238, 1.557, -4.476], [1.516, 2.879, -4.47], [4.224, 4.178, -4.454], [1.73, 5.891, -4.46], [4.001, 7.195, -4.466], [2.492, 1.439, -3.657], [0.0, 5.755, -3.657], [0.0, 2.878, -3.064], [2.492, 7.194, -3.064], [0.757, 4.445, -2.24], [3.249, 2.75, -2.24], [0.979, 1.439, -2.24], [3.249, 0.128, -2.24], [0.757, 7.066, -2.24], [3.471, 5.755, -2.24], [2.492, 4.316, -1.417], [0.0, 0.0, -1.417], [2.492, 1.439, -0.823], [0.0, 5.755, -0.823], [4.228, 1.311, 0.0], [1.736, 3.006, 0.0], [4.005, 4.316, 0.0], [1.736, 5.627, 0.0], [4.228, 7.322, 0.0], [1.513, 8.633, 0.0], [0.0, 2.878, 0.823], [2.492, 7.194, 0.823], [2.492, 4.316, 1.417], [4.984, 8.633, 1.417], [3.249, 5.884, 2.24], [0.757, 4.188, 2.24], [3.471, 2.878, 2.24], [0.757, 1.567, 2.24], [3.249, 8.505, 2.24], [0.979, 7.194, 2.24], [0.0, 5.755, 3.064], [2.492, 1.439, 3.064], [0.0, 2.878, 3.657], [2.492, 7.194, 3.657], [1.735, 2.746, 4.499], [4.228, 4.443, 4.495], [1.516, 5.759, 4.506], [4.227, 7.063, 4.499], [1.735, 0.127, 4.495], [4.008, 1.442, 4.506], [2.493, 4.314, 5.31], [4.985, 8.63, 5.31], [0.002, 5.755, 5.902], [2.494, 1.438, 5.902], [0.963, 4.31, 6.738], [3.455, -0.006, 6.738], [0.767, 1.305, 6.749], [3.259, 5.621, 6.749], [0.746, 7.335, 6.752], [3.238, 3.018, 6.752], [2.483, 7.182, 7.542], [4.975, 2.866, 7.542], [4.968, 0.015, 8.157], [2.476, 4.331, 8.157], [1.698, 5.882, 8.935], [4.191, 1.566, 8.935], [3.983, 7.236, 9.0], [1.491, 2.919, 9.001], [4.214, 4.205, 9.06], [1.721, 8.522, 9.06], [4.895, 5.795, 9.841], [2.403, 1.478, 9.841], [4.943, 2.882, 10.354], [2.451, 7.199, 10.354], [3.338, 2.321, 11.235], [0.845, 6.638, 11.235], [0.936, 1.463, 11.266], [3.428, 5.78, 11.267], [0.652, 3.973, 11.759], [3.145, 8.29, 11.759], [4.312, 1.136, 12.529], [1.819, 5.452, 12.528], [1.881, 2.388, 12.777], [4.372, 6.704, 12.777], [0.321, 8.261, 13.124], [2.813, 3.945, 13.124], [4.647, 3.923, 13.536], [2.154, 8.241, 13.536], [0.815, 1.801, 14.898], [3.308, 6.118, 14.897], [4.538, 8.271, 14.873], [3.331, 1.683, 14.94], [0.839, 5.999, 14.939], [2.046, 3.956, 14.873], [4.532, 3.913, 16.366], [2.04, 8.23, 16.366], [2.063, 2.476, 16.807], [4.556, 6.792, 16.808], [4.556, 1.03, 17.285], [2.064, 5.347, 17.285], [4.555, 5.32, 18.725], [2.063, 1.004, 18.724], [3.327, 3.201, 18.728], [0.835, 7.516, 18.728], [0.798, 3.197, 18.721], [3.29, 7.511, 18.721], [4.556, 1.032, 20.173], [2.064, 5.346, 20.176], [2.065, 2.472, 20.628], [4.558, 6.787, 20.628], [4.556, 3.913, 21.088], [2.064, 8.229, 21.08], [0.801, 1.749, 22.526], [3.291, 6.055, 22.532], [3.328, 1.752, 22.527], [0.838, 6.058, 22.531], [4.555, 8.253, 22.525], [2.062, 3.942, 22.543], [4.554, 3.92, 23.989], [2.065, 8.229, 23.956], [2.061, 2.482, 24.426], [4.559, 6.786, 24.412], [4.559, 1.04, 24.891], [2.061, 5.342, 24.94]]}}], "notes_on_the_results": {"notes": ["in cell 1 one or more of the contact's atoms have at least four O neighbours, as in their oxide, which the mixed layer's thickness can miss; the barrier is that of this reacted interface", "in cell 1 the two interfaces together hold much more O than the semiconductor's formula gives, as the search could add and remove atoms; a real contact with less O to draw on could have another barrier", "at electron barriers under 0.27 eV the Fermi level is inside r²SCAN's own conduction band, whose electrons may hold the barrier up", "a negative interface energy may mean that the two crystals gain by reacting, or may come from where a free chemical potential was put in its range. The barrier is that of the arrangements found, and another search could give a different one", "the search could add or remove atoms at the chemical potentials given, as if from a reservoir, and the interface energy includes what that gained; had the two crystals been their only source, with pure elements left over, the same cells would give −0.56 J/m², or less if those elements reacted in turn"]}, "run_times": ["structure search with the learned potential PET-MAD (161 atoms): 969 s on 16 vCPUs (AMD EPYC).", "r²SCAN relaxation in our DFT code (161 atoms): 366 s on 16 vCPUs (AMD EPYC).", "r²SCAN single point in our DFT code (161 atoms): 1,520 s on 16 vCPUs (AMD EPYC)."]}